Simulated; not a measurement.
{"step": "Ir(cod)(Cp)* → Ir(Cp)* + cod*", "abbreviations": {"cod": "1,5-cyclooctadiene, C8H12", "Cp": "cyclopentadienyl, C5H5"}, "face": "Ir(111)", "about": "Part of a network of reactions for the thermal atomic layer deposition of Ir on itself. The slab was cut from the crystal at rev-vdW-DF2's lattice (a = 3.859 Å), and is 11.1 Å thick, with its lowest 67% of atoms held. In rev-vdW-DF2's tests of this slab with Cl, CO and an adatom, a finer k-mesh than the energies' moved an energy of adsorption by up to 0.02 eV (1.0%), a wider cell (where the site was the same) by 0.05 eV (2.3%), and more held layers by 0.06 eV (2.9%), where the percentages are of those energies' mean size.", "method": "Plane-wave PAW DFT in our DFT code. rev-vdW-DF2 made the structures and vibrations, from starts that learned potentials proposed, and r²SCAN+rVV10, optB88-vdW and RPBE are single points on those structures. optB88-vdW is close kin to rev-vdW-DF2, so their agreement shows little, and RPBE has no dispersion, so it binds large fragments too weakly. A star marks what is adsorbed. Each fragment is alone in its cell on a clean face, where a film that grows is crowded and rough. Energies are electronic, with no zero-point energy unless they say so. The slab is Ir150, with its lowest 100 atoms held, in a cell of 1.61 nm² by 32.5 Å, with a dipole correction. Its k-mesh is 2×2 shifted for structures and 3×3 shifted for energies, which are extrapolated from a Gaussian smearing of 0.2 eV. Each energy had a search for lower electronic states. rev-vdW-DF2's also tested for a magnet, and the other methods have spin only where it found one. Wavenumbers are with the slab held still, so by the reduced mass the stretch of a bond to one of its atoms is too low, by up to about half where that atom is much the lighter. Reactants and products are each at their lowest found, and apart, from runs that aren't among those timed here. For a metal complex that any cycle doses, a whole silane, H2, O2, O3 and N2O, that is only among the forms in which it lands from the gas. Free molecules and solids were relaxed in rev-vdW-DF2 too, in cells and meshes of their own, and each method has one cutoff for them and the slab. Atoms count as bonded within 1.22 times the sum of their covalent radii plus 0.1 Å, and hollows of different stacking aren't told apart.", "search": "The learned potential PET-MAD began 64 scans, and refined the lowest, which it also tried at 24 other places. Another learned potential climbed from 32 copies of the lowest tops. DFT tried 2 of the lowest paths, and a lower one may exist. Moves between sites and conformers are taken to be faster than the step. One calculator jumped between all these structures, which is the likely cause of any warning on its trajectory's energy.", "known_errors": ["Against 15 barriers of small molecules on Ru, Rh, Ir and NiAl, derived from measurements (three are those of functionals that match molecular beams, one of them RPBE), the mean absolute error was 0.41 eV (46% of the mean size) in rev-vdW-DF2, 0.50 (55%) in r²SCAN+rVV10, 0.35 (39%) in optB88-vdW and 0.16 (18%) in RPBE. On average rev-vdW-DF2 put the 7 from the gas 0.56 eV (77%) too low, the 5 splittings on the surface 0.29 eV (31%) too low and the 3 recombinations 0.28 eV (22%) too high. In rev-vdW-DF2, 29 differences between them of over 0.2 eV (0.87 on average) were 58% off, and 86% had the right sign. So rev-vdW-DF2 missed our pass mark (0.2 eV and 25%, with differences under 50% off and 85% right in sign). RPBE met it. Trends between faces are barely tested. No measured case had a halogen, a precursor or a large ligand, or was on Mo or a silicide.", "In all 26 whole reactions that were checked against tabulated enthalpies (of metal halides, carbonyls and RuO₄), all four methods put the way from the gaseous precursor to the film too far uphill, by a mean 1.6 to 1.9 eV a molecule (47% to 57% of the mean size). Their spread doesn't show this error, and how it's shared among the steps is unknown.", "A random 162 steps were searched again on PET-MAD alone, about three times as hard and from another seed. In rev-vdW-DF2 its top was over 0.1 eV lower (about 14% of a typical barrier) in 24, and that much higher in 11. Only 10 of the lower ones were converged saddles that lead to the products, and those were at most 0.5 eV lower.", "As a test of the program alone, VASP made r²SCAN+rVV10 single points on the same structures for 1099 steps of smaller fragments without spin. Its barriers differed from our DFT code's by a mean 0.004 eV (0.6% of their mean size), and by at most 0.03."], "outcome": "The top is a saddle that was converged on DFT's forces, with a negative curvature along its mode. DFT relaxations from its two sides gave the structures before and after it. Those could stop at 0.05 eV/Å, so either may be a shelf and no true minimum. It's the highest point of a path of several stages, not all of which DFT followed. The reactants are still whole on both sides of this saddle, so it only changes how they're bound. A further search went on from there towards the products, and its top lies 1.06 eV lower in rev-vdW-DF2.", "top_above_the_reactants_eV": {"rev-vdW-DF2": 1.73, "r²SCAN+rVV10": 1.73, "optB88-vdW": 1.75, "RPBE": 2.17, "range": "0.44 eV, 24% of their mean size (0.02 eV without RPBE)"}, "top_above_the_free_molecule_eV": {"rev-vdW-DF2": 0.51, "r²SCAN+rVV10": 0.17, "optB88-vdW": 0.46, "RPBE": 2.67, "range": "2.50 eV, 262% of their mean size (0.34 eV without RPBE)", "signs": "agree"}, "reaction_energy_eV": {"rev-vdW-DF2": -2.09, "r²SCAN+rVV10": -2.41, "optB88-vdW": -1.99, "RPBE": -1.28, "range": "1.13 eV, 58% of their mean size (0.42 eV without RPBE)", "signs": "agree"}, "rates": {"about": "By transition-state theory, at kT/h over the highest in free energy of the top and the two sides, with no tunnelling, diffusion or count of equivalent paths. Where two fragments meet, a constant is per site, and is to be multiplied by both coverages. The adsorbate's atoms vibrate harmonically on a rigid slab, with imaginary modes and those under 50 cm⁻¹ raised to that, which understates the entropy of what is loosely bound.", "°C": [200, 300, 400], "forward": {"rev-vdW-DF2_zero_point_change_to_the_top_eV": -0.11, "rev-vdW-DF2_prefactor_over_the_top_at_300_°C_per_s": "2.3e+13", "log10_rate_constant_per_s": {"rev-vdW-DF2": [-4.0, -0.9, 1.3], "r²SCAN+rVV10": [-4.0, -0.9, 1.3], "optB88-vdW": [-4.2, -1.1, 1.2], "RPBE": [-8.7, -4.8, -2.0], "range": [4.7, 3.9, 3.3], "range_without_RPBE": [0.2, 0.2, 0.1]}}, "backward": {"rev-vdW-DF2_zero_point_change_to_the_top_eV": -0.14, "rev-vdW-DF2_prefactor_over_the_top_at_300_°C_per_s": "8.4e+12", "log10_rate_constant_per_s": {"rev-vdW-DF2": [-26.4, -19.5, -14.6], "r²SCAN+rVV10": [-29.8, -22.3, -17.0], "optB88-vdW": [-25.5, -18.8, -14.0], "RPBE": [-22.4, -16.2, -11.8], "range": [7.4, 6.1, 5.2], "range_without_RPBE": [4.3, 3.5, 3.0]}}, "from_the_gas": {"about": "Of an ideal gas that is trapped at every collision, and then either leaves or takes this step, on 15 sites a nm².", "collisions_per_site_and_s_at_10_Pa": [4200.0, 3800.0, 3500.0], "log10_chance_per_collision": {"rev-vdW-DF2": [-8.9, -8.1, -7.5], "r²SCAN+rVV10": [-5.3, -5.1, -4.9], "optB88-vdW": [-8.4, -7.7, -7.1], "RPBE": [-31.9, -27.1, -23.7], "range": [26.6, 22.0, 18.8], "range_without_RPBE": [3.6, 3.0, 2.6]}}}, "in_rev-vdW-DF2": {"apart": {"Ir(cod)(Cp)*": "C to 1 Ir", "Ir(Cp)*": "Ir to 3 Ir", "cod*": "C to 1 Ir (×4)"}, "along_the_path": {"before": {"eV_against_the_top_on_the_structures_mesh": -1.61, "parting_Ir1–C2_Å": 2.1, "bonded": "C to 1 Ir"}, "top": {"eV_against_the_top_on_the_structures_mesh": 0.0, "parting_Ir1–C2_Å": 2.3, "bonded": "C to 1 Ir (×2)"}, "after": {"eV_against_the_top_on_the_structures_mesh": -1.37, "parting_Ir1–C2_Å": 2.3, "bonded": "Ir to 1 Ir; C to 1 Ir (×2)"}}, "at_the_top": {"bonds_to_the_slab_Å": {"C2–Ir(s)": [2.19], "C4–Ir(s)": [2.13]}, "own_bonds_Å": {"Ir1–C2": 2.3, "Ir1–H3": 1.86, "C2–H3": 1.21, "Ir1–C4": 2.42, "C2–C4": 1.5, "Ir1–H5": 1.85, "C4–H5": 1.22, "C4–C6": 1.53, "C6–C9": 1.53, "C9–C12": 1.5, "C12–C14": 1.36, "C14–C16": 1.49, "C2–C19": 1.53, "C16–C19": 1.55, "Ir1–C22": 2.21, "Ir1–C24": 2.18, "C22–C24": 1.44, "Ir1–C26": 2.21, "C24–C26": 1.44, "Ir1–C28": 2.24, "C26–C28": 1.43, "Ir1–C30": 2.21, "C22–C30": 1.43, "C28–C30": 1.44}, "bader_charge_e": 0.47, "bader_charges_e": {"Ir1": 0.46, "C2": -0.23, "C4": -0.16, "C6": 0.04, "C9": 0.04, "C12": -0.05, "C14": -0.04, "C16": 0.05, "C19": 0.05, "C22": -0.06, "C24": -0.07, "C26": -0.08, "C28": -0.07, "C30": -0.09}, "work_function_eV": {"clean": 5.75, "with_it": 3.73}, "d_band_centre_of_the_bonded_atoms_when_clean_eV": -2.13, "largest_move_of_a_slab_atom_Å": 0.12, "wavenumbers_cm-1": "171i 27 37 56 59 81 89 102 135 152 156 176 222 254 268 289 315 324 338 383 413 472 502 523 576 597 665 677 712 749 780 793 807 813 816 826 837 843 864 878 886 892 950 972 974 980 991 993 1031 1034 1042 1074 1098 1116 1132 1167 1190 1203 1209 1230 1245 1274 1288 1301 1318 1322 1325 1337 1382 1384 1394 1397 1412 1421 1462 1582 1898 1967 2866 2905 2916 2951 2958 2959 2979 3003 3009 3042 3057 3061 3130 3147 3152", "structure_Å": "Ir1 0.00 0.00 3.36; C2 1.28 1.52 2.21; H3 0.09 1.36 2.09; C4 2.08 0.26 2.16; H5 1.39 -0.73 2.37; C6 3.37 0.13 2.98; H7 4.05 -0.56 2.45; H8 3.89 1.11 2.95; C9 3.19 -0.41 4.40; H10 3.07 -1.50 4.34; H11 4.13 -0.25 4.97; C12 2.03 0.15 5.18; H13 1.57 -0.54 5.89; C14 1.62 1.45 5.20; H15 0.80 1.71 5.87; C16 2.24 2.56 4.43; H17 2.11 3.51 4.98; H18 3.33 2.40 4.35; C19 1.64 2.77 3.02; H20 0.71 3.37 3.10; H21 2.34 3.39 2.44; C22 -1.52 -1.59 3.36; H23 -1.55 -2.39 2.61; C24 -2.16 -0.31 3.24; H25 -2.76 0.03 2.39; C26 -1.88 0.45 4.43; H27 -2.23 1.46 4.64; C28 -1.08 -0.37 5.28; H29 -0.70 -0.09 6.26; C30 -0.83 -1.62 4.61; H31 -0.24 -2.45 4.99; Ir(s) 0.93 2.04 0.11; Ir(s) 2.29 -0.31 0.12"}}, "notes": ["Ir(cod)(Cp)* is taken as it lands from the gas, with no full bond from its Ir to the slab. A form with one may be much lower, and may be the one in which it lands on another face.", "Whatever has over nine atoms other than H is in a wider cell than the rest. Each energy is taken against its own cell's clean slab.", "In RPBE the reactant lies above the free molecule at this structure, so that method's rates here mean little."], "run_times": ["a search for a fragment's poses with the learned potential PET-MAD (181 atoms): 1,373 s on 16 vCPUs (AMD EPYC).", "a search for a step's saddles with the learned potential PET-MAD, 2 runs (181 atoms): 2,120 to 11,821 s each on 16 vCPUs (AMD EPYC).", "rev-vdW-DF2 search for a saddle and its ends in our DFT code, with the learned potential PET-MAD choosing the steps, 2 runs (181 atoms): 3,464 to 8,072 s each on 16 vCPUs (AMD EPYC).", "rev-vdW-DF2 relaxation of a slab in our DFT code (150 atoms): 177 s on 16 vCPUs (AMD EPYC).", "a run of our DFT code that needed more memory, 2 runs (150 to 181 atoms): 257 to 416 s each on 16 vCPUs (AMD EPYC).", "rev-vdW-DF2 single point on a slab in our DFT code, with a search for lower electronic states, 2 runs (150 to 181 atoms): 973 to 979 s each on 32 vCPUs (AMD EPYC).", "r²SCAN+rVV10 single point on a slab in our DFT code, with a search for lower electronic states, 2 runs (150 to 181 atoms): 680 to 796 s each on 16 vCPUs (AMD EPYC).", "optB88-vdW single point on a slab in our DFT code, with a search for lower electronic states, 2 runs (150 to 181 atoms): 234 to 285 s each on 16 vCPUs (AMD EPYC).", "RPBE single point on a slab in our DFT code, with a search for lower electronic states, 2 runs (150 to 181 atoms): 158 to 233 s each on 16 vCPUs (AMD EPYC).", "rev-vdW-DF2 single point on a slab in our DFT code, with a search for lower electronic states (150 atoms): 92 s on 16 vCPUs (AMD EPYC).", "searches for saddles and their ends with a learned potential, and not DFT (181 atoms): 31 s on one shared H100.", "rev-vdW-DF2 force constants of an adsorbate by finite differences in our DFT code, 6 runs (181 atoms): 1,596 to 2,300 s each on 16 vCPUs (AMD EPYC)."]}